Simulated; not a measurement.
{"formula": "CuSbSe2", "space_group": "Pnma", "property": "electronic permittivity and Born charges", "method": {"name": "HSE06 perturbation theory, with the ions held, on the structure from r²SCAN+rVV10", "program": "dft", "known_error": "In our tests of HSE06 on 19 crystals without moments, the electronic permittivity was typically 2% from the measured one, and at worst 35% too low."}, "notes": ["Those differ slightly, which adds to the error of any difference between the runs, and can by itself fail a check.", "The structure's stability wasn't tested in HSE06.", "The values leave out spin–orbit coupling.", "The remaining notes are on the crystal's structure and ground state.", "r²SCAN+rVV10 puts Cu's and Ag's filled d levels too high, so such a compound's gap is typically 0.6 to 1.1 eV too narrow, and can close."], "caution": "Some of these results are doubtful; see the notes after them.", "structure": {"cell": {"a": 6.347, "b": 3.969, "c": 14.923}, "sites": [["Cu", "4c", 0.2462, 0.25, 0.1716], ["Sb", "4c", 0.2749, 0.25, 0.9404], ["Se", "4c", 0.1213, 0.25, 0.3236], ["Se", "4c", 0.3756, 0.25, 0.5972]], "relaxed_in": "r²SCAN+rVV10", "starting_structure": "a calculated one from the Materials Project"}, "values": {"electronic_permittivity": null, "refractive_index": null, "principal_refractive_indices": null, "birefringence": null, "reflectance_below_the_gap": null, "electronic_polarisability_Å3_per_formula_unit": null, "electronic_permittivity_tensor": null, "born_charges_e": null}, "ground_state": {"method": "r²SCAN+rVV10", "program": "dft", "energy_above_hull_meV_per_atom": 0, "magnetic_order": "none"}, "notes_on_the_results": {"notes": ["The numbers that follow are only as calculated, and are too unsure to count as results. The response to a field didn't converge with the k-points of our usual mesh, and no finer one was run.", "Electronic permittivity ε∞, with the ions held: 10.60 along a, 13.05 along b and 10.93 along c, with a mean of 11.53. Well below the gap and above the vibrations, the mean gives a refractive index of 3.396, and the birefringence is 0.357. Light that passes straight through the layers has indices of 3.256 and 3.613, which differ by 0.357.", "Born charges in e, as means over directions: Cu +0.93 (principal values +0.76, +0.91 and +1.10), Sb +3.56 (principal values +1.59, +3.69 and +5.42), Se1 −2.10 (principal values −3.62, −1.72 and −0.96), Se2 −2.39 (principal values −2.71, −2.53 and −1.93).", "Where the gap without exact exchange is narrow or closed, as it is here, HSE06's electronic permittivity can be far off."]}, "run_times": {"this_property": ["HSE06 single point (16 atoms, 24 k-points): 37 s on 16 vCPUs (AMD EPYC).", "HSE06 DFPT permittivity and Born charges with their ground state (16 atoms, 24 k-points): 26 min on 32 vCPUs (AMD EPYC).", "r²SCAN DFPT permittivity and Born charges with their ground state (16 atoms, 24 k-points): 2.8 min on 16 vCPUs (AMD EPYC).", "r²SCAN DFPT permittivity and Born charges with their ground state (16 atoms, 72 k-points, 200-point k-mesh for the density and further k-points of its own for the field's response): 4.7 min on 16 vCPUs (AMD EPYC).", "Together these used 16 vCPU-hours."]}}